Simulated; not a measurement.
{"formula": "Zr2As", "space_group": "I4/mmm", "property": "orbital make-up of the electronic states", "method": {"name": "r²SCAN, with Löwdin's projections of the states", "program": "our DFT code", "known_error": "In our tests on 61 crystals, our DFT code and VASP agreed within 0.05 eV on a centre and 1 point on a share nine times in ten, but another choice of orbitals often changes a share by 10 to 60% of itself, and typically moves a centre by 0.1 eV, or by 0.3 for an early metal's d and 0.7 for a metal's p."}, "notes": ["Our DFT code projects the states on free atoms' orbitals, made orthogonal by Löwdin's method, and our own script averages over energy, so counts and shares are approximate.", "A shell's centre is the mean energy of the middle 80% of its filled states, over all its element's atoms, and its marks are the means around their 10% and 90% points. Its count includes its share of the bonds, so a formally empty shell has one too.", "Energies are from the Fermi level, and states are counted down to −17 eV. A shell may have gaps between its marks, so its centre is a mean and needn't be a level. Weight in a distant band can pull a mark far out, and the centre too.", "Densities of states are of both spins, and are converged to about 5%, except beside narrow peaks and in dips. Those at the Fermi level are averaged over about 0.1 eV, so beside a steep edge they take in its tail.", "The rest of the states lies in shells that aren't named, such as most elements' outer s, or in no orbital, as between the atoms. Most metals' empty p shells aren't projected on, so their neighbours' counts and shares take in part of that weight."], "caution": "The crystal's structure or ground state is in some doubt; see the notes after the results.", "values": {"filled_shells": {"Zr 4d": {"electrons_per_atom": 3.2, "centre_eV": -2.11, "lower_mark_eV": -5.8, "upper_mark_eV": -0.4}, "As 4s": {"electrons_per_atom": 1.5, "centre_eV": -12.0, "lower_mark_eV": -12.4, "upper_mark_eV": -11.0}, "As 4p": {"electrons_per_atom": 3.7, "centre_eV": -4.17, "lower_mark_eV": -5.5, "upper_mark_eV": -2.9}}, "states_at_the_fermi_level_per_eV_per_atom": 0.61, "mean_states_per_eV_per_atom_in_ranges_from_the_fermi_level": {"−1.5 to 0 eV": 0.75, "−0.3 to 0 eV": 0.57, "0 to 0.3 eV": 0.55, "0 to 1.5 eV": 0.61}, "shares_at_the_fermi_level_percent": {"Zr 4d": 81, "As 4p": 6, "As 4s": 1, "the rest": 12}, "states_at_the_fermi_level_per_eV_per_atom_of_its_element": {"Zr 4d": 0.75, "As 4s": 0.012, "As 4p": 0.1}}, "structure": {"cell": {"a": 3.942, "c": 15.228}, "sites": [["Zr", "4c", 0, 0.5, 0], ["Zr", "4e", 0, 0, 0.1793], ["As", "4e", 0, 0, 0.3621]], "relaxed_in": "r²SCAN", "starting_structure": "a calculated one from the Alexandria database"}, "ground_state": {"method": "r²SCAN", "program": "our DFT code", "energy_above_hull_meV_per_atom": 43, "magnetic_order": "none"}, "notes_on_the_results": {"notes": ["Within 1.5 eV of the Fermi level the density of states, per eV and atom and averaged over about 0.1 eV, is highest (1.20) at −1.35 eV. It stays above half of that from −1.78 to −0.73 eV, which reaches beyond those 1.5 eV. Within 1.5 eV of the Fermi level it is lowest (0.48) at +0.80 eV.", "The remaining notes are on the crystal's structure and ground state.", "Another structure of this formula, one built by analogy with a form of Hf₂As, in space group Pnnm, lies 41 meV per atom below the crystal."]}, "run_times": {"this_property": ["Our DFT code, r²SCAN single point with density of states (6 atoms, 9×9×9 k-mesh, 17×17×17 k-mesh for the density of states): 23 s on 16 vCPUs (Intel Xeon)."]}}